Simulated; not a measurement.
{"formula": "Ca5Bi2As2", "space_group": "Cmce", "property": "plasma frequency and Fermi velocity", "method": {"name": "r²SCAN+rVV10", "program": "The DFT code and BoltzTraP2 26.3.1", "known_error": "In our tests on 28 metals, its plasma frequencies missed the measured ones by 13% in the median and were mostly too high, most of all in the magnets Fe and FeSn, at 1.7 and 2.6 times the measured."}, "notes": ["BoltzTraP2 interpolated the bands from 84 irreducible k-points. The sums over the Fermi surface are at 300 K, without spin–orbit coupling. The plasma frequency is Drude's, unscreened. All electrons are taken to have one mean free path λ, which isn't calculated. Correlations that make electrons heavier are left out."], "values": {"plasma_frequency_eV": 2.63, "rms_fermi_velocity_1e5_m_per_s": 4.47, "resistivity_times_mean_free_path_1e-16_ohm_m2": 33.6, "lowest_plasma_frequency_eV": 1.38, "highest_plasma_frequency_eV": 3.24, "resistivity_times_mean_free_path_along_best_axis_1e-16_ohm_m2": 24.1, "resistivity_times_mean_free_path_along_worst_axis_1e-16_ohm_m2": 84.5}, "structure": {"cell": {"a": 15.79, "b": 8.173, "c": 8.028}, "sites": [["Ca", "4a", 0, 0, 0], ["Ca", "16g", 0.1187, 0.1546, 0.3477], ["Bi", "8d", 0.2143, 0, 0], ["As", "8f", 0, 0.1545, 0.6564]], "relaxed_in": "r²SCAN+rVV10", "starting_structure": "a calculated one from the Alexandria database"}, "ground_state": {"method": "r²SCAN+rVV10", "program": "dft", "energy_above_hull_meV_per_atom": 44, "magnetic_order": "none"}, "notes_on_the_results": {"notes": ["The plasma frequency is 3.24 eV along c, 2.90 along b and 1.38 along a, with a root mean square of 2.63. On their own k-mesh, these sums have 0.38 states per eV and atom at the Fermi level.", "The resistivity times λ is 24.1 × 10⁻¹⁶ Ω m² along c, 27.8 along b and 84.5 along a, with a harmonic mean of 33.6."]}, "run_times": {"this_property": ["r²SCAN+rVV10 single point with band energies, 3 runs (18 atoms, 90 k-points): from 22 s (bands at 32 k-points) to 2.4 min (bands at 320 k-points) on 16 vCPUs (Intel Xeon), summing to 3.4 min.", "BoltzTraP2, band interpolation and Boltzmann transport, 2 runs (18 atoms, 7 bands): 3 s (32 irreducible k-points) and 3 s (84 irreducible k-points) on 4 vCPUs (AMD EPYC).", "Together these used 54 vCPU-minutes."]}}